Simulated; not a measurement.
{"formula": "Yb3Pd4", "space_group": "R-3", "property": "Bader charges", "method": {"name": "r²SCAN, with Bader's analysis of the density", "program": "our DFT code", "known_error": "In our tests on over 100 crystals, our DFT code's and VASP's mean charges of an element differed by 0.01 e in the median, and by about 0.3 e at most, in perchlorates, where our DFT code's match a calculation with all the electrons."}, "notes": ["Sites are numbered by element in the order of the structure's list, and are given only where an element's atoms differ by 0.05 e or more.", "A Bader charge is not an oxidation state: in a salt it's usually smaller, and in an alloy it also counts how the atoms share the space.", "Our own script averages the atoms' charges, and gives any maximum of the density on a bond between two like atoms of a non-metal or metalloid to those atoms.", "Electrons between the atoms, as in an electride, count as an atom's unless the density has a maximum there.", "The values leave out spin–orbit coupling.", "The remaining notes are on the crystal's structure and ground state.", "r²SCAN binds trivalent Yb too weakly, by about 0.6 eV for each Yb atom beyond its usual error, and divalent YbCl₂ by 0.4, in our tests against measurement. It also puts Yb's filled 4f levels too high, which narrows the gap of a compound of divalent Yb or closes it.", "r²SCAN can give a metal moments that are too large, or that the real one lacks, and can choose the wrong order."], "caution": "The crystal's structure or ground state is in some doubt; see the notes after the results.", "values": {"mean_charges_e": {"Yb": 1.43, "Pd": -1.07}, "charges_of_unlike_sites_e": {"Pd1": -1.07, "Pd2": -0.93, "Pd3": -1.1}, "mean_basin_volumes_Å3": {"Yb": 15.3, "Pd": 23.6}}, "structure": {"cell": {"a": 13.056, "c": 5.71}, "sites": [["Yb", "18f", 0.0414, 0.2102, 0.2359], ["Pd", "3a", 0, 0, 0], ["Pd", "3b", 0, 0, 0.5], ["Pd", "18f", 0.0512, 0.2681, 0.7198]], "relaxed_in": "r²SCAN", "starting_structure": "a calculated one from the Materials Project"}, "ground_state": {"method": "r²SCAN", "program": "our DFT code", "energy_above_hull_meV_per_atom": 9, "magnetic_order": "ferromagnetic", "kind_of_order_is_decided_in_this_method": false}, "notes_on_the_results": {"notes": ["The remaining notes are on the crystal's structure and ground state.", "The magnetic order is undecided, since the lowest states are too close to rank with confidence.", "Spin–orbit coupling takes the ground state's density of states at the Fermi level from 2.14 to 2.57 per eV per atom. So large a change may come from a sharp peak, and is then unreliable.", "Spin–orbit coupling takes the ground state's largest spin moment from 0.39 to 0.27 μB."]}, "run_times": {"this_property": ["Our DFT code, r²SCAN single point with Bader charges (14 atoms, 320 k-points, spin-polarised): 3.9 min on 16 vCPUs (AMD EPYC)."]}}